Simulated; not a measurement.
{"formula": "PdSn5As4", "space_group": "I4/mmm", "property": "relaxed structure and formation energy", "method": {"name": "r²SCAN", "program": "dft", "known_error": "On compounds other than oxides and halides in our tests, it missed measured formation enthalpies by 0.06 eV per atom and volumes by 1.6% on average. Its competing phases and elements may have used any of our builds. Put on one zero, their energies agreed within 0.13 meV per atom in nine of ten, but about one magnetic run in fifty ended in another state."}, "notes": ["A learned potential took the relaxation's first steps, and DFT finished it. No distortion of lower symmetry was looked for, except any that an order of spins or orbitals brings, so the crystal may be unstable against one.", "The values with spin–orbit coupling rest on a further run, with no atom moved. All the others leave it out.", "The hull is built from a list of measured and predicted phases of these elements, in the same method. Most of those were relaxed by a learned potential and then loosely by DFT, which in a few left the potential's cell as it was.", "In our tests the cohesive energies of 22 transition metals missed by 0.4 eV per atom on average, and a compound carries its elements' errors in proportion.", "The states at the Fermi level are averaged over about 0.1 eV.", "A label such as Sn1 counts that element's sites, in the structure's order.", "Our list of phases has no other structure of this formula, so none was compared.", "r²SCAN puts grey tin, the reference for Sn, about 0.1 eV per atom too far below white tin, the metal (against the real difference in Mehl et al., arXiv:2010.07168). So a metal's formation energy can be about 0.1 eV too high for each Sn atom, as our fit to measured intermetallics also finds, with a wide scatter. That changes its energy above the hull only where elemental Sn is a competing phase."], "values": {"formation_energy_eV_per_atom": -0.073, "energy_above_hull_meV_per_atom": 90, "cohesive_energy_eV_per_atom": 3.26, "band_gap_eV": 0.0, "states_at_fermi_level_per_eV_per_atom": 0.42, "unenhanced_sommerfeld_coefficient_mJ_per_K2_per_mol_of_atoms": 0.99, "density_g_per_cm3": 7.22, "volume_Å3_per_atom": 23.0, "magnetic_order": "none", "formation_energy_with_spin_orbit_eV_per_atom": -0.068, "band_gap_with_spin_orbit_eV": 0.0, "states_at_fermi_level_with_spin_orbit_per_eV_per_atom": 0.42, "dimensions_of_bonding": 3, "is_polar": false, "nearest_neighbours_Å": {"Pd–Sn": 2.73, "Sn–As": 2.79}, "neighbours": {"Pd": "6 Sn (2 at 2.73 and 4 at 2.83 Å) [octahedron]", "Sn1": "4 Pd at 2.83 Å and 2 As at 2.96 Å", "Sn2": "1 Pd at 2.73 Å and 5 As (4 at 2.84 and 1 at 2.95 Å)", "Sn3": "6 As (1 at 2.79, 4 at 2.84 and 1 at 2.88 Å) [SnAs₆ octahedron]", "As1": "6 Sn (4 at 2.84, 1 at 2.88 and 1 at 2.95 Å)", "As2": "6 Sn (1 at 2.79, 4 at 2.84 and 1 at 2.96 Å)"}, "shortest_distances_of_other_pairs_Å": {"Sn–Sn": 3.94}, "lowest_mixture_of_other_formulas": [{"formula": "SnAs", "space_group": "C2/m", "share_of_atoms": 0.8, "formation_energy_eV_per_atom": -0.077, "structure_is_by_analogy": true}, {"formula": "PdSn", "space_group": "Pnma", "share_of_atoms": 0.2, "formation_energy_eV_per_atom": -0.503, "structure_is_from": "the Materials Project"}], "energy_above_that_mixture_meV_per_atom": 90}, "structure": {"cell": {"a": 4.009, "c": 28.626}, "sites": [["Pd", "2a", 0, 0, 0], ["Sn", "2b", 0, 0, 0.5], ["Sn", "4e", 0, 0, 0.0953], ["Sn", "4e", 0, 0, 0.2991], ["As", "4e", 0, 0, 0.1985], ["As", "4e", 0, 0, 0.3966]], "relaxed_in": "r²SCAN", "before_relaxation": {"source": "a calculated one from the Alexandria database", "space_group": "I4/mmm", "cell": {"a": 4.047, "c": 28.83}, "sites": [["Pd", "2a", 0, 0, 0], ["Sn", "2b", 0, 0, 0.5], ["Sn", "4e", 0, 0, 0.0956], ["Sn", "4e", 0, 0, 0.2994], ["As", "4e", 0, 0, 0.1979], ["As", "4e", 0, 0, 0.3973]]}}, "notes_on_the_results": {"notes": ["Through its 2 As, Sn1 shares corners with 10 Sn (Sn–As–Sn 85 to 180°). Through its 5 As, Sn2 shares edges with 8 Sn, and corners with 9 Sn (Sn–As–Sn 85 to 180°). Through its 6 As, Sn3 shares edges with 12 Sn, and corners with 6 Sn (Sn–As–Sn 177 to 180°). That count leaves out Pd.", "The formation energy is relative to fcc Pd (ferromagnetic in r²SCAN, unlike the real metal; the moments lower that metal by about 10 meV per Pd atom), grey Sn and black As (not its usual form).", "No lower state came from starting with parallel or opposed spins."]}, "run_times": {"relaxation_and_ground_state": ["The learned potential PET-MAD, first guess at the structure, which DFT may not use (10 atoms): 11 s on 4 vCPUs (AMD EPYC).", "r²SCAN single point, 7 runs (10 atoms): from 10 s (144 k-points, light settings) to 22 s (144 k-points, spin-polarised, light settings) on 4 vCPUs (AMD EPYC), summing to 1.7 min.", "r²SCAN single point, 4 runs (20 atoms, spin-polarised, light settings): from 12 s (72 k-points) to 24 s (100 k-points) on 16 vCPUs (AMD EPYC), summing to 70 s.", "r²SCAN relaxation (10 atoms, 243 k-points, 5 steps): 14 s on 16 vCPUs (AMD EPYC).", "r²SCAN single point with band energies (10 atoms, 200 k-points, bands at 106 k-points): 12 s on 16 vCPUs (AMD EPYC).", "r²SCAN single point with density of states (10 atoms, 81 k-points, 648-point k-mesh for the density of states): 21 s on 4 vCPUs (AMD EPYC).", "r²SCAN+SOC single point with density of states (10 atoms, 81 k-points, 648-point k-mesh for the density of states): 21 s on 16 vCPUs (AMD EPYC).", "Together these used 40 vCPU-minutes."]}}